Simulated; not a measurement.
{"property": "core-level binding energies and their shifts (XPS)", "surface": "bare TiN(100)", "species": "TaCl5 (tantalum pentachloride), adsorbed whole. Its Ta is bonded to 1 N of the surface; 4 of its Cl are each bonded to 1 Ti of the surface.", "structure_from": "r²SCAN+rVV10 in our DFT code relaxed it, after a search with a learned potential. It's the lowest structure found in which the adsorbate stays whole, and its reactions, which may lead lower, weren't searched for. In that functional it lies at -4.63 eV from the clean slab and the free adsorbate.", "series": ["Core levels after adsorption of compounds of Ta on bare TiN(100), changing the ligands", "Core levels after adsorption of the compounds MCl5 on bare TiN(100), changing the central atom M", "Core levels after adsorption of TaCl5 on the metals, nitrides and oxides that meet in selective deposition, changing the surface"], "slab": "The slab was cut from the bulk crystal, with 4 atomic layers. The lowest 2 are held at the bulk's places. Here its cell has 52 Ti, 52 N, Ta and 5 Cl in all, on 1.16 nm², which makes 0.86 of the added species per nm².", "definition": "A binding energy is the energy that takes one electron out of that atom's core shell, with the other electrons relaxed and the nuclei held, as in the main line of an X-ray photoelectron spectrum (XPS). It counts from the Fermi level. For a shift from a gas, the clean face's work function is added. A shift is this line less the other, so that a positive one is a higher binding energy. Its initial-state part is the change in the depth of the shell's Kohn–Sham level without a hole, and its final-state part is the rest, which is negative where the hole is better screened. Satellites, multiplets and vibrations are left out.", "method": "Plane-wave PAW DFT in VASP 6.6.1, in r²SCAN, RPBE and PBEsol, all on that one structure, with a cutoff of 450 eV, real-space projectors, Gaussian smearing of 0.15 eV, a Γ-centred 3×3 mesh, and the Coulomb kernel cut off across the vacuum. The PAW files are Ti_sv, N_GW, Ta_pv and Cl_GW. Each energy is the difference of two self-consistent total energies, with and without the hole (ΔSCF). The hole is spherical and has no spin, and the rest of the core is frozen. The runs have no spin. The electron goes to the Fermi level. Our own classical correction, for a charge and its mirror image with the calculated dipole, takes out the repulsion of the hole's periodic images. Charges are Bader's, from critic2, and count the hole's own. They're only a rough guide to a shift, since a hole makes its atom's basin swell, and the border between two atoms of one element moves easily. So a species' gain of Bader electrons overstates what the hole draws from the slab, most of all where its atom is bonded to the surface. A bond here is a distance within about 0.4 Å of the sum of two covalent radii.", "scale": "The calculation gives only differences, so each functional is made to match one measured line of each element, which no shift depends on: Ta 4f7/2 at 21.6 eV from the Fermi level in tantalum (as given by the X-Ray Data Booklet); Cl 2p3/2 at 207.39 eV in HCl gas (as given by Beach, 1985); Ti 2p3/2 at 453.8 eV from the Fermi level in titanium (as given by the X-Ray Data Booklet); N 1s at 405.52 eV in NH3 gas (as given by Jana and Herbert, 2023).", "known_errors": "Our lab check was on faces of metals, clean and with atoms or small molecules. r²SCAN missed 19 measured shifts of the substrate's own top atoms by 0.07 eV on average, or 20% of their mean size (RPBE by 0.06 eV and PBEsol by 0.06 eV), and by 0.1 at most, and had the right sign in 15 of the 15 of 0.2 eV or more. It missed 34 binding energies by 0.20 eV on average, or 0.05% (RPBE by 0.26 eV and PBEsol by 0.27 eV), and by 0.7 at most. In a change of those from one species or surface to another it missed by 0.29 eV, or 23% of the changes' mean size. That met our own marks. It had no case like this one, with such a species on this sort of substrate, so these values' errors may be larger. A transition metal's own line in a compound is less sure: r²SCAN missed 6 measured shifts of Ti, Cr, Fe and Co between gases by 0.45 eV on average, or 18% (HSE06 by 0.30 eV). The scale of Ta and Ti is set in a metallic crystal, and carries over to other materials less well. On such scales r²SCAN's binding energies of gases were off from measurements by -0.1 to +0.1 eV for Sn, -1.2 to -0.3 eV for Ti, -1.1 to -0.3 eV for Cr, +0.3 to +0.4 eV for Fe and +0.2 to +0.9 eV for Co (at most 0.3%), and no other element was tested. A distance between such a line and another element's has that error too, and shifts between like compounds should be surer. On the molecules by which we chose the PAW files, r²SCAN's shifts differed on average from those of all-electron PySCF, whose whole core relaxes, by 0.19 eV for Ta (6%; 3 molecules; 0.07 eV in the final-state part alone), 0.09 eV for Cl (3%; 7 molecules; 0.03 eV in the final-state part alone), 0.09 eV for Ti (3%; 3 molecules; 0.10 eV in the final-state part alone) and 0.04 eV for N (1%; 8 molecules; 0.02 eV in the final-state part alone). In tests on Al, Cu or Ru, a line moved by 0.02 eV on average and 0.07 at most with the holes twice as far apart, at the same coverage (6 holes, in PBEsol); by 0.01 eV on average and 0.02 at most with a finer k-mesh (6 holes, in PBEsol); by 0.04 eV on average and 0.14 at most with a cutoff of 600 eV and exact projectors (6 holes, in r²SCAN). At the top of a tall species the holes' distance moved one by 0.11 eV. No thicker slab of a metal was tested. No shift of a surface species from a free molecule was checked against measurements, and such a one also has the error of the face's vacuum level. The lines are for this coverage, and include the field of the species in the other cells. In three PBEsol tests outside metals, a quarter of the coverage moved a line by 0.14 to 0.37 eV, or 14 to 27% of the species' change to the vacuum level. A line also depends on its structure: bonds 0.02 Å shorter moved one molecule's Hf 4f by 0.22 eV.", "substrate": {"about": "Its own lines are of a hole in a supercell of 128 atoms of the bulk crystal, at the slab's calculated lattice. The scales' crystals have lattices of their own, so even a pure metal's line can differ a little from the one that sets its scale.", "binding_energy_eV": {"Ti 2p3/2": {"r²SCAN": 454.73, "RPBE": 454.75, "PBEsol": 454.76}, "N 1s": {"r²SCAN": 397.22, "RPBE": 397.22, "PBEsol": 397.43}}, "clean_face's_work_function_eV": {"r²SCAN": 2.71, "RPBE": 2.63, "PBEsol": 2.91}, "work_function_with_the_species_in_r²SCAN_eV": 4.73}, "lines": [{"line": "Ta 4f7/2", "atom": "Ta1", "which_is": "Ta in TaCl5, bonded to 5 Cl, and to N of the surface", "atoms_like_it_with_itself": 1, "bond_lengths_ang": {"Cl": [2.38, 2.43, 2.43, 2.43, 2.43], "surface N": [2.14]}, "height_over_the_clean_face's_outermost_heavy_atom_ang": 2.2, "binding_energy_eV": {"r²SCAN": 24.24, "RPBE": 24.06, "PBEsol": 24.03}, "shifts": [{"from": "free TaCl5's Ta bonded to 5 Cl", "eV": {"r²SCAN": -6.89, "RPBE": -6.61, "PBEsol": -6.32}, "initial-state_part_in_r²SCAN_eV": -3.34, "final-state_part_in_r²SCAN_eV": -3.55}], "in_r²SCAN": {"bader_charge_without_and_with_the_hole_e": [2.15, 1.64], "species'_gain_of_bader_electrons_with_the_hole": 1.29, "correction_for_the_hole's_images_already_included_eV": 0.0}}, {"line": "Cl 2p3/2", "atom": "Cl2", "which_is": "Cl in TaCl5, bonded to Ta, and to Ti of the surface", "atoms_like_it_with_itself": 4, "bond_lengths_ang": {"Ta": [2.43], "surface Ti": [2.46]}, "height_over_the_clean_face's_outermost_heavy_atom_ang": 2.4, "binding_energy_eV": {"r²SCAN": 199.31, "RPBE": 199.28, "PBEsol": 199.28}, "shifts": [{"from": "free TaCl5's Cl bonded to Ta (the mean of 5 such atoms, at 205.97 eV in r²SCAN, which lie from 205.54 to 206.26)", "eV": {"r²SCAN": -3.95, "RPBE": -3.95, "PBEsol": -3.78}, "initial-state_part_in_r²SCAN_eV": -1.8, "final-state_part_in_r²SCAN_eV": -2.15}], "in_r²SCAN": {"bader_charge_without_and_with_the_hole_e": [-0.64, -0.05], "species'_gain_of_bader_electrons_with_the_hole": 0.71, "correction_for_the_hole's_images_already_included_eV": -0.01}}, {"line": "Cl 2p3/2", "atom": "Cl3", "which_is": "Cl in TaCl5, bonded to Ta", "atoms_like_it_with_itself": 1, "bond_lengths_ang": {"Ta": [2.38]}, "height_over_the_clean_face's_outermost_heavy_atom_ang": 4.6, "doubt": "The hole draws much of an electron from the slab, although it lies over 4 Å above the surface. That state may be weak in a spectrum, whose main line would then lie higher.", "binding_energy_eV": {"r²SCAN": 197.94, "RPBE": 197.98, "PBEsol": 197.99}, "shifts": [{"from": "free TaCl5's Cl bonded to Ta (the mean of 5 such atoms, at 205.97 eV in r²SCAN, which lie from 205.54 to 206.26)", "eV": {"r²SCAN": -5.32, "RPBE": -5.25, "PBEsol": -5.07}, "initial-state_part_in_r²SCAN_eV": -3.51, "final-state_part_in_r²SCAN_eV": -1.81}], "in_r²SCAN": {"bader_charge_without_and_with_the_hole_e": [-0.61, 0.01], "species'_gain_of_bader_electrons_with_the_hole": 0.84, "correction_for_the_hole's_images_already_included_eV": -0.14}}, {"line": "Ti 2p3/2", "atom": "Ti4", "which_is": "surface Ti bonded to 5 N, and to Cl of the species", "atoms_like_it_with_itself": 4, "bond_lengths_ang": {"N": [2.1, 2.12, 2.14, 2.14, 2.17], "species Cl": [2.46]}, "height_over_the_clean_face's_outermost_heavy_atom_ang": 0.0, "binding_energy_eV": {"r²SCAN": 454.93, "RPBE": 454.92, "PBEsol": 454.92}, "shifts": [{"from": "the substrate's own line", "eV": {"r²SCAN": 0.2, "RPBE": 0.17, "PBEsol": 0.16}, "initial-state_part_in_r²SCAN_eV": 0.25, "final-state_part_in_r²SCAN_eV": -0.05}], "in_r²SCAN": {"bader_charge_without_and_with_the_hole_e": [1.82, 1.45], "correction_for_the_hole's_images_already_included_eV": 0.0}}, {"line": "N 1s", "atom": "N5", "which_is": "surface N bonded to 5 Ti, and to Ta of the species", "atoms_like_it_with_itself": 1, "bond_lengths_ang": {"Ti": [2.05, 2.17, 2.17, 2.17, 2.17], "species Ta": [2.14]}, "height_over_the_clean_face's_outermost_heavy_atom_ang": 0.1, "binding_energy_eV": {"r²SCAN": 397.84, "RPBE": 397.79, "PBEsol": 397.99}, "shifts": [{"from": "the substrate's own line", "eV": {"r²SCAN": 0.62, "RPBE": 0.58, "PBEsol": 0.56}, "initial-state_part_in_r²SCAN_eV": 0.59, "final-state_part_in_r²SCAN_eV": 0.03}], "in_r²SCAN": {"bader_charge_without_and_with_the_hole_e": [-1.88, -1.57], "correction_for_the_hole's_images_already_included_eV": 0.0}}], "agreement_of_the_functionals": {"shifts_whose_sign_they_agree_on": 5, "shifts_whose_sign_they_disagree_on": 0, "their_mean_span": "0.22 eV, or 6% of the shifts' mean size"}, "clean_face's_top_atoms'_binding_energies_in_r²SCAN_eV": ["N bonded to 5 Ti, 0.0 Å deep: 396.83", "Ti bonded to 5 N, 0.2 Å deep: 454.80", "N bonded to 6 Ti, 2.2 Å deep: 397.44", "Ti bonded to 6 N, 2.2 Å deep: 454.55"], "structure": {"about": "In Å, with z along the outward normal. The atoms with lines are numbered, and the rest of the species and the slab's nearest atoms follow.", "cell_ang": [[10.77, 0.0, 0.0], [0.0, 10.77, 0.0], [0.0, 0.0, 22.0]], "atoms": ["Ta1 0.00 0.00 0.00", "Cl2 0.47 -2.38 0.19", "Cl3 0.00 0.00 2.38", "Ti4 0.42 -2.12 -2.26", "N5 0.00 0.00 -2.14", "Cl 2.38 0.48 0.19", "Cl -2.38 -0.47 0.19", "Cl -0.48 2.38 0.19", "Ti 0.00 0.00 -4.19", "N 0.84 -4.18 -2.33", "N 0.41 -2.06 -4.38", "N -1.67 -2.51 -2.32", "N 2.51 -1.67 -2.32", "Ti -2.12 -0.42 -2.26", "Ti -0.42 2.12 -2.26", "Ti 2.12 0.42 -2.26", "Ti 2.92 -3.74 -2.42", "Ti -1.25 -4.56 -2.42", "Ti 0.83 -4.12 -4.43", "Ti 2.45 -1.64 -4.42", "Ti -1.64 -2.45 -4.42", "N -2.51 1.67 -2.32", "N 1.67 2.51 -2.32", "N -2.06 -0.41 -4.38", "N -0.41 2.06 -4.38", "N 2.06 0.41 -4.38", "N -4.18 -0.84 -2.33", "N -0.84 -6.59 -2.33", "N 4.18 0.84 -2.33"]}, "run_times": ["the ground state of a slab in VASP, in PBEsol and then RPBE and then r²SCAN (110 atoms): 2,796 s on 16 vCPUs (AMD EPYC).", "a core hole of a slab in VASP, in PBEsol and then RPBE and then r²SCAN, 5 runs (110 atoms): 2,543 to 4,709 s each on 16 vCPUs (AMD EPYC, Intel Xeon)."]}